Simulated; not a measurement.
{"property": "core-level binding energies and their shifts (XPS)", "surface": "Ru(0001), with a quarter layer of O in hcp hollows (2×2)", "species": "Hthd (2,2,6,6-tetramethyl-3,5-heptanedione (enol)), adsorbed whole. 1 of its H is bonded to 1 Ru of the surface; 1 of its O is bonded to 1 Ru of the surface.", "structure_from": "r²SCAN+rVV10 in our DFT code relaxed it, after a search with a learned potential. It's the lowest structure found in which the adsorbate stays whole, and its reactions, which may lead lower, weren't searched for. In that functional it lies at -1.38 eV from the clean slab and the free adsorbate.", "series": ["Core levels after adsorption of the β-diketones on Ru(0001), with a quarter layer of O in hcp hollows (2×2), changing the end groups", "Core levels after adsorption of Hthd on metals with adsorbed O, changing the metal, with its usual cover of O", "Core levels after adsorption of Hthd on the metals, nitrides and oxides that meet in selective deposition, changing the surface", "Core levels after adsorption of Hthd on Ru(0001), changing how the surface is ended"], "slab": "The slab was cut from the bulk crystal, with 4 atomic layers. The lowest 2 are held at the bulk's places. Its pattern was then repeated in a wider cell. Here its cell has 112 Ru, 9 O, 11 C and 20 H in all, on 1.76 nm², which makes 0.57 of the added species per nm².", "definition": "A binding energy is the energy that takes one electron out of that atom's core shell, with the other electrons relaxed and the nuclei held, as in the main line of an X-ray photoelectron spectrum (XPS). It counts from the Fermi level. For a shift from a gas, the clean face's work function is added. A shift is this line less the other, so that a positive one is a higher binding energy. Its initial-state part is the change in the depth of the shell's Kohn–Sham level without a hole, and its final-state part is the rest, which is negative where the hole is better screened. Satellites, multiplets and vibrations are left out.", "method": "Plane-wave PAW DFT in VASP 6.6.1, in r²SCAN, RPBE and PBEsol, all on that one structure, with a cutoff of 450 eV, real-space projectors, Gaussian smearing of 0.15 eV, a shifted 3×3 mesh, and the Coulomb kernel cut off across the vacuum. The PAW files are Ru, O, C and H. Each energy is the difference of two self-consistent total energies, with and without the hole (ΔSCF). The hole is spherical and has no spin, and the rest of the core is frozen. The runs have no spin. The electron goes to the Fermi level. Our own classical correction, for a charge and its mirror image with the calculated dipole, takes out the repulsion of the hole's periodic images. Charges are Bader's, from critic2, and count the hole's own. They're only a rough guide to a shift, since a hole makes its atom's basin swell, and the border between two atoms of one element moves easily. So a species' gain of Bader electrons overstates what the hole draws from the slab, most of all where its atom is bonded to the surface. A bond here is a distance within about 0.4 Å of the sum of two covalent radii.", "scale": "The calculation gives only differences, so each functional is made to match one measured line of each element, which no shift depends on: O 1s at 539.9 eV in H2O gas (as given by Ozaki et al., 2016); C 1s at 290.84 eV in CH4 gas (as given by Wang and Chong, 2025); Ru 3d5/2 at 280 eV from the Fermi level in ruthenium (as given by the X-Ray Data Booklet).", "known_errors": "Our lab check was on faces of metals, clean and with atoms or small molecules. r²SCAN missed 19 measured shifts of the substrate's own top atoms by 0.07 eV on average, or 20% of their mean size (RPBE by 0.06 eV and PBEsol by 0.06 eV), and by 0.1 at most, and had the right sign in 15 of the 15 of 0.2 eV or more. It missed 34 binding energies by 0.20 eV on average, or 0.05% (RPBE by 0.26 eV and PBEsol by 0.27 eV), and by 0.7 at most. In a change of those from one species or surface to another it missed by 0.29 eV, or 23% of the changes' mean size. That met our own marks. It had no case like this one, with such a species on this sort of substrate, so these values' errors may be larger. On the molecules by which we chose the PAW files, r²SCAN's shifts differed on average from those of all-electron PySCF, whose whole core relaxes, by 0.03 eV for O (2%; 8 molecules; 0.05 eV in the final-state part alone), 0.05 eV for C (1%; 10 molecules; 0.03 eV in the final-state part alone) and 0.34 eV for Ru (5%; 3 molecules; 0.07 eV in the final-state part alone). In tests on Al, Cu or Ru, a line moved by 0.02 eV on average and 0.07 at most with the holes twice as far apart, at the same coverage (6 holes, in PBEsol); by 0.01 eV on average and 0.02 at most with a finer k-mesh (6 holes, in PBEsol); by 0.04 eV on average and 0.14 at most with a cutoff of 600 eV and exact projectors (6 holes, in r²SCAN). At the top of a tall species the holes' distance moved one by 0.11 eV. No thicker slab of a metal was tested. No shift of a surface species from a free molecule was checked against measurements, and such a one also has the error of the face's vacuum level. The lines are for this coverage, and include the field of the species in the other cells. In three PBEsol tests outside metals, a quarter of the coverage moved a line by 0.14 to 0.37 eV, or 14 to 27% of the species' change to the vacuum level. A line also depends on its structure: bonds 0.02 Å shorter moved one molecule's Hf 4f by 0.22 eV.", "substrate": {"about": "Its own lines are of a hole in a supercell of 96 atoms of the bulk crystal, at the slab's calculated lattice. The scales' crystals have lattices of their own, so even a pure metal's line can differ a little from the one that sets its scale.", "binding_energy_eV": {"Ru 3d5/2": {"r²SCAN": 279.99, "RPBE": 280.0, "PBEsol": 279.99}}, "clean_face's_work_function_eV": {"r²SCAN": 5.21, "RPBE": 5.02, "PBEsol": 5.3}, "work_function_with_the_species_in_r²SCAN_eV": 4.11}, "lines": [{"line": "O 1s", "atom": "O1", "which_is": "O in Hthd, bonded to C, and to Ru of the surface", "atoms_like_it_with_itself": 1, "bond_lengths_ang": {"C": [1.27], "surface Ru": [2.48]}, "hydrogen_bonds": ["accepted from O, 1.52 Å from the H"], "height_over_the_clean_face's_outermost_heavy_atom_ang": 1.3, "binding_energy_eV": {"r²SCAN": 531.28, "RPBE": 531.17, "PBEsol": 531.3}, "shifts": [{"from": "free Hthd's O bonded to C", "eV": {"r²SCAN": -0.47, "RPBE": -0.65, "PBEsol": -0.48}, "initial-state_part_in_r²SCAN_eV": 1.8, "final-state_part_in_r²SCAN_eV": -2.27}], "in_r²SCAN": {"bader_charge_without_and_with_the_hole_e": [-1.19, -0.75], "species'_gain_of_bader_electrons_with_the_hole": 0.65, "correction_for_the_hole's_images_already_included_eV": -0.01}}, {"line": "C 1s", "atom": "C2", "which_is": "C in Hthd, bonded to O and 2 C", "atoms_like_it_with_itself": 2, "bond_lengths_ang": {"O": [1.27], "C": [1.42, 1.52]}, "height_over_the_clean_face's_outermost_heavy_atom_ang": 2.3, "binding_energy_eV": {"r²SCAN": 285.66, "RPBE": 285.49, "PBEsol": 285.64}, "shifts": [{"from": "free Hthd's C bonded to O and 2 C (the mean of 2 such atoms, at 292.26 eV in r²SCAN, which lie from 292.21 to 292.31)", "eV": {"r²SCAN": -1.39, "RPBE": -1.52, "PBEsol": -1.32}, "initial-state_part_in_r²SCAN_eV": 1.61, "final-state_part_in_r²SCAN_eV": -3.0}], "in_r²SCAN": {"bader_charge_without_and_with_the_hole_e": [0.8, -0.37], "species'_gain_of_bader_electrons_with_the_hole": 0.97, "correction_for_the_hole's_images_already_included_eV": 0.0}}, {"line": "O 1s", "atom": "O3", "which_is": "O in Hthd, bonded to H and C", "atoms_like_it_with_itself": 1, "bond_lengths_ang": {"H": [1.02], "C": [1.33]}, "hydrogen_bonds": ["donated to O, 1.52 Å from the H"], "height_over_the_clean_face's_outermost_heavy_atom_ang": 1.5, "binding_energy_eV": {"r²SCAN": 532.76, "RPBE": 532.62, "PBEsol": 532.66}, "shifts": [{"from": "free Hthd's O bonded to H and C", "eV": {"r²SCAN": -0.34, "RPBE": -0.52, "PBEsol": -0.38}, "initial-state_part_in_r²SCAN_eV": 1.92, "final-state_part_in_r²SCAN_eV": -2.26}], "in_r²SCAN": {"bader_charge_without_and_with_the_hole_e": [-1.23, -0.77], "species'_gain_of_bader_electrons_with_the_hole": 0.6, "correction_for_the_hole's_images_already_included_eV": -0.01}}, {"line": "C 1s", "atom": "C4", "which_is": "C in Hthd, bonded to 3 H and C", "atoms_like_it_with_itself": 6, "bond_lengths_ang": {"H": [1.09, 1.09, 1.09], "C": [1.53]}, "height_over_the_clean_face's_outermost_heavy_atom_ang": 2.9, "binding_energy_eV": {"r²SCAN": 284.85, "RPBE": 284.88, "PBEsol": 284.76}, "shifts": [{"from": "free Hthd's C bonded to 3 H and C (the mean of 6 such atoms, at 290.37 eV in r²SCAN, which lie from 290.15 to 290.46)", "eV": {"r²SCAN": -0.31, "RPBE": -0.41, "PBEsol": -0.33}, "initial-state_part_in_r²SCAN_eV": 1.18, "final-state_part_in_r²SCAN_eV": -1.49}], "in_r²SCAN": {"bader_charge_without_and_with_the_hole_e": [0.02, -1.1], "species'_gain_of_bader_electrons_with_the_hole": 0.37, "range_of_the_like_atoms'_initial-state_shifts_from_this_one_eV": [-0.36, 0.3], "correction_for_the_hole's_images_already_included_eV": -0.09}}, {"line": "C 1s", "atom": "C5", "which_is": "C in Hthd, bonded to 4 C", "atoms_like_it_with_itself": 2, "bond_lengths_ang": {"C": [1.51, 1.53, 1.53, 1.54]}, "height_over_the_clean_face's_outermost_heavy_atom_ang": 3.2, "binding_energy_eV": {"r²SCAN": 285.54, "RPBE": 285.54, "PBEsol": 285.53}, "shifts": [{"from": "free Hthd's C bonded to 4 C (the one at 290.98 eV in r²SCAN, 1.51, 1.53, 1.54 and 1.54 Å from its heavy neighbours)", "eV": {"RPBE": -0.34, "PBEsol": -0.26}, "initial-state_part_in_r²SCAN_eV": 1.18, "final-state_part_in_r²SCAN_eV": -1.41}], "in_r²SCAN": {"bader_charge_without_and_with_the_hole_e": [0.1, -1.0], "species'_gain_of_bader_electrons_with_the_hole": 0.45, "range_of_the_like_atoms'_initial-state_shifts_from_this_one_eV": [0.0, 0.1], "correction_for_the_hole's_images_already_included_eV": -0.11}}, {"line": "C 1s", "atom": "C6", "which_is": "C in Hthd, bonded to H and 2 C", "atoms_like_it_with_itself": 1, "bond_lengths_ang": {"H": [1.08], "C": [1.38, 1.42]}, "height_over_the_clean_face's_outermost_heavy_atom_ang": 3.0, "binding_energy_eV": {"r²SCAN": 284.17, "RPBE": 284.07, "PBEsol": 284.13}, "shifts": [{"from": "free Hthd's C bonded to H and 2 C", "eV": {"r²SCAN": -0.35, "RPBE": -0.52, "PBEsol": -0.39}, "initial-state_part_in_r²SCAN_eV": 1.55, "final-state_part_in_r²SCAN_eV": -1.9}], "in_r²SCAN": {"bader_charge_without_and_with_the_hole_e": [0.09, -1.29], "species'_gain_of_bader_electrons_with_the_hole": 0.65, "correction_for_the_hole's_images_already_included_eV": -0.03}}, {"line": "Ru 3d5/2", "atom": "Ru7", "which_is": "surface Ru bonded to O and 9 Ru, and to O of the species", "atoms_like_it_with_itself": 1, "bond_lengths_ang": {"O": [2.03], "Ru": "2.56 to 2.89", "species O": [2.48]}, "height_over_the_clean_face's_outermost_heavy_atom_ang": -1.1, "binding_energy_eV": {"r²SCAN": 280.1, "RPBE": 280.07, "PBEsol": 280.1}, "shifts": [{"from": "the substrate's own line", "eV": {"r²SCAN": 0.1, "RPBE": 0.08, "PBEsol": 0.1}, "initial-state_part_in_r²SCAN_eV": 0.18, "final-state_part_in_r²SCAN_eV": -0.08}], "in_r²SCAN": {"bader_charge_without_and_with_the_hole_e": [0.31, 0.0], "correction_for_the_hole's_images_already_included_eV": 0.0}}, {"line": "Ru 3d5/2", "atom": "Ru8", "which_is": "surface Ru bonded to H and 9 Ru", "atoms_like_it_with_itself": 1, "bond_lengths_ang": {"H": [2.04], "Ru": "2.56 to 2.73"}, "height_over_the_clean_face's_outermost_heavy_atom_ang": -1.2, "binding_energy_eV": {"r²SCAN": 279.52, "RPBE": 279.54, "PBEsol": 279.57}, "shifts": [{"from": "the substrate's own line", "eV": {"r²SCAN": -0.48, "RPBE": -0.46, "PBEsol": -0.42}, "initial-state_part_in_r²SCAN_eV": -0.43, "final-state_part_in_r²SCAN_eV": -0.05}], "in_r²SCAN": {"bader_charge_without_and_with_the_hole_e": [0.01, -0.26], "correction_for_the_hole's_images_already_included_eV": 0.0}}], "agreement_of_the_functionals": {"shifts_whose_sign_they_agree_on": 7, "shifts_whose_sign_they_disagree_on": 0, "other_shifts_within_0.1_eV_of_zero_in_one_or_more": 1, "their_mean_span": "0.13 eV, or 29% of the shifts' mean size"}, "clean_face's_top_atoms'_binding_energies_in_r²SCAN_eV": ["O bonded to 3 Ru, 0.0 Å deep: 530.12", "Ru bonded to O and 9 Ru, 1.1 Å deep: 280.10", "Ru bonded to 9 Ru, 1.2 Å deep: 279.49", "Ru bonded to 12 Ru, 3.2 Å deep: 280.20"], "structure": {"about": "In Å, with z along the outward normal. The atoms with lines are numbered, and the rest of the species and the slab's nearest atoms follow.", "cell_ang": [[14.271, 0.0, 0.0], [-7.136, 12.359, 0.0], [0.0, 0.0, 23.0]], "atoms": ["O1 0.00 0.00 0.00", "C2 -0.75 0.34 0.97", "O3 -0.88 -2.31 0.17", "C4 -2.23 2.27 1.63", "C5 -2.39 -3.01 1.90", "C6 -1.51 -0.63 1.67", "Ru7 -0.66 0.06 -2.39", "Ru8 -0.25 2.73 -2.51", "C 0.01 1.89 2.73", "C -0.78 1.80 1.41", "C -0.10 2.69 0.37", "C -1.56 -1.94 1.24", "C -3.81 -2.92 1.33", "C -2.45 -2.80 3.42", "C -1.79 -4.39 1.61", "H -0.44 1.27 3.50", "H 0.01 2.93 3.07", "H 1.04 1.57 2.58", "H -0.76 2.69 -0.54", "H 0.91 2.37 0.14", "H -0.09 3.73 0.71", "H -2.72 1.74 2.44", "H -2.83 2.14 0.72", "H -2.22 3.33 1.87", "H -2.07 -0.34 2.54", "H -0.34 -1.48 -0.09", "H -3.81 -3.03 0.24", "H -4.43 -3.72 1.74", "H -4.28 -1.96 1.57", "H -3.00 -3.62 3.87", "H -1.45 -2.78 3.86", "H -2.97 -1.87 3.69", "H -2.40 -5.16 2.09", "H -0.77 -4.46 2.00", "H -1.76 -4.60 0.54", "O -2.36 0.38 -1.33", "O 2.81 2.14 -1.31", "O -3.31 -4.94 -1.31", "Ru 0.79 3.92 -4.53", "Ru 1.76 0.88 -2.46", "Ru -1.81 3.02 -4.53", "Ru 0.27 1.22 -4.53", "Ru 1.28 -1.62 -2.47", "Ru -0.24 -1.38 -4.52", "Ru 0.35 5.36 -2.44", "Ru 2.28 3.69 -2.45", "Ru -3.86 -3.38 -2.45", "Ru -2.36 4.43 -2.45", "Ru -1.27 -2.59 -2.50", "Ru -2.86 1.93 -2.46", "Ru -2.28 0.36 -4.58", "Ru -3.39 -0.88 -2.45", "O 1.79 -3.16 -1.31", "O -1.27 5.66 -1.30", "Ru -1.69 -5.25 -2.44", "Ru -5.77 -1.71 -2.44"]}, "run_times": ["the ground state of a slab in VASP, in PBEsol and then RPBE and then r²SCAN (152 atoms): 4,075 s on 32 vCPUs (Intel Xeon).", "a core hole of a slab in VASP, in PBEsol and then RPBE and then r²SCAN, 8 runs (152 atoms): 3,989 to 9,261 s each on 32 vCPUs (AMD EPYC, Intel Xeon)."]}